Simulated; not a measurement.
{"film": "amorphous La₂Si₂O₇", "gas": "HBr", "bond": "Si–O", "reaction": "Si–O + HBr → Si–Br + H–O", "method": "Plane-wave PAW DFT in VASP 6.6.1, at Γ, in fixed periodic cells with one molecule and no spin. The learned potential PET-MAD, with D3(BJ), proposed paths from each bond's roomiest sides, chose the bonds that DFT repeats, and chose the optimiser's steps. r²SCAN+rVV10 converged every minimum and saddle on its own forces at 400 eV, and relaxed down both sides of each saddle. Vibrations, and the energies that an outcome or a doubt quotes, are also at those settings. The other energies are single points at those structures, at 600 eV and with harder PAW datasets for most non-metals, in r²SCAN+rVV10, r²SCAN, rev-vdW-DF2 and PBE0-D3(BJ), of which the last three may prefer other structures. The top and the products were also tried as a triplet and with opposed spins, in r²SCAN+rVV10.", "cells": "The film is modelled by 6 periodic cells, with no surface, which were chosen from 8 for a low energy, a wide gap and few dangling bonds. First the learned potential PET-MAD-S 1.6 quenched them from the melt at a median of about 70 K/ps, with springs to keep hot anions from pairing. r²SCAN, in an earlier build of our DFT code, then aged each by keeping whichever of over 100 local disturbances lowered it, and r²SCAN+rVV10 relaxed it to zero stress. This record uses 3 of them, with their atoms relaxed again in VASP.", "atoms_in_a_cell": {"La": 20, "O": 70, "Si": 20}, "check_against_measurements": "These reactions missed our check against the literature, which is thin, and covers only H₂O and H₂ at Si–O, Ge–O, Si–Si and Si–N. With zero-point energies, r²SCAN+rVV10's lowest energies of reaction were 0.5 to 1.6 eV under four measured enthalpies, in silica, a sodium silicate and amorphous silicon, with one sign right. That mean error of 1.1 eV, or 530% of their size, misses both our first mark of 35% and the looser 0.3 eV that replaced it. Looking afterwards, we found each measured value between our lowest and typical ones, so these quickly made cells' most strained bonds are probably weaker than those that such measurements see. Only two of three measured orders were right, as H₂ came out harder to free from silicon than from its nitride. Two barriers met their mark of 25% on average, which says little: H₂'s release from silicon was 36% too high, and SiO₂'s typical barrier for H₂O matched a value that a model only extrapolates from the growth of cracks.", "known_errors": "In 14 such reactions of small molecules, all four functionals put the top too low against CCSD(T), by 0.16 to 0.23 eV on average (12 to 18%). So their agreement doesn't bound the error, and a rate may be 10³ to 10⁴ times too high at 25 °C, though tunnelling would raise the true one. Their energies of reaction were 0.03 to 0.05 eV off (4 to 8%). At 26 bonds in films, none of them a sulphide or selenide, our second DFT code agreed in r²SCAN+rVV10 to about 0.01 eV (1 to 2%). So did a 2×2×2 mesh, but for In₂O₃ and silicon's Si–Si, where it was 0.05 to 0.08 eV higher (3 to 13%). The search can miss the molecule's lowest pose near a bond, which leaves a barrier too low. The rest is by the learned potential. In a cell twice as wide, tops moved by 0.05 eV on average (3%) and products by 0.08 eV (13%), mostly down. The choice of random bonds leaves a typical value unsure by about 0.2 eV (11% of a top, and 27% of an energy of reaction), and a lowest value depends on these cells' few most strained bonds. The search is less sure in a film with a metal. In three of six such cases, twice the effort found a top or products 0.3 to 0.4 eV lower (about half the lowest values' mean size). It moved medians by up to 0.4 eV (45% of their mean size) for H₂O, and by up to 1.9 eV (160%) for HBr in Al₂O₃, so a large molecule's typical values in a dense film mean little.", "definitions": "The molecule H–Y splits across one of the film's bonds M–X, to give M–Y and X–H. Here M is Si, X is O, and Y is the molecule's Br. In a silicate X may have no second Si, so that the reaction there cuts no bridge between two Si. Energies over the free gas include the strain of making room in a cell of fixed volume, which a surface would spare, and which can outweigh the bonds' own energies in a dense film or for a large molecule. The molecule reacts alone, inside the film. A second molecule, a surface, a charge or a radical can lower the barrier greatly. Other reactions, as where H goes to an atom that isn't bonded to M, weren't searched, and may be easier or end lower. These products too may lie lower once they have moved further apart. The top is the path's highest saddle, and the barrier counts from the lowest minimum found before it, which is usually the intact molecule near the bond or bound to M. Its way through the film to that minimum isn't included, and may be the slower step. The potential also proposed other forms of the molecule and of the products near the path's two ends, and the ways between those and the path weren't followed. The energy of reaction is that of the products' lowest form found. Where the film relaxed lower once the gas was taken away, energies count from that. Rates are for one bond, by harmonic transition-state theory, with no tunnelling or back reaction. Only the molecule, M, X and X's own H vibrate, none more softly than 60 cm⁻¹. A prefactor goes with the barrier as given, and so holds the zero-point term. The rate at 1 bar is the rate once there times the chance that a molecule is there, in equilibrium with an ideal gas, and free energies have each gas at 1 bar. The film needn't last at these temperatures.", "search": "The cells have 240 such bonds. The potential searched 24 at random, and 24 more whose tops or products were their cell's lowest in a quicker look at the rest. At the random ones it found products that didn't last at 19, no path at 3, a saddle at 1 and the molecule splitting at another bond first at 1. Those counts aren't DFT's.", "summary_eV": {"the lowest top over the free gas": {"r²SCAN+rVV10": 1.22, "r²SCAN": 1.67, "rev-vdW-DF2": 1.26, "PBE0-D3(BJ)": 1.15, "note": "Of the 6 bonds studied, the molecule splits at another bond first at 4."}, "the barrier at the bond with the lowest top": {"r²SCAN+rVV10": 0.45, "r²SCAN": 0.45, "rev-vdW-DF2": 0.35, "PBE0-D3(BJ)": 0.41, "note": "Of the 6 bonds studied, the molecule splits at another bond first at 4. It counts from a minimum at which the reaction has already begun."}, "the lowest energy of reaction": {"r²SCAN+rVV10": -0.57, "r²SCAN": -0.15, "rev-vdW-DF2": -0.48, "PBE0-D3(BJ)": -0.61}, "a typical top over the free gas": {"note": "Of the 2 typical bonds studied, the molecule splits at another bond first at 1."}, "a typical barrier": {"note": "Of the 2 typical bonds studied, the molecule splits at another bond first at 1."}, "a typical energy of reaction": {"r²SCAN+rVV10": 0.9, "r²SCAN": 1.33, "rev-vdW-DF2": 0.97, "PBE0-D3(BJ)": 0.78, "note": "It's over 2 bonds. The potential found a path of this reaction's own at only 1 of 24 random bonds."}}, "methods_agree_on": {"the sign of the lowest energy of reaction": true, "the sign of a typical energy of reaction": true, "the order of the bonds' tops": true, "the order of their energies of reaction": true}, "bonds": [{"cell": 1, "atoms_M_and_X": [93, 35], "chosen_for": "being typical", "outcome": "The path has 3 saddles. The molecule rests on another atom than M, and the barrier includes its move from there, where it may split more easily. With the rest of the film held, the reacting atoms have no unstable vibration at the top, so their softest stands in for it, and any rate is rougher. With the final settings and zero-point energies next to no barrier is left, so it has no rate.", "over_the_free_gas_and_the_bare_film_eV": {"before the top": {"r²SCAN+rVV10": 1.91, "r²SCAN": 2.31, "rev-vdW-DF2": 2.02, "PBE0-D3(BJ)": 1.69}, "top": {"r²SCAN+rVV10": 1.94, "r²SCAN": 2.32, "rev-vdW-DF2": 2.09, "PBE0-D3(BJ)": 1.61}, "products": {"r²SCAN+rVV10": 0.93, "r²SCAN": 1.38, "rev-vdW-DF2": 1.02, "PBE0-D3(BJ)": 0.86}}, "barrier_eV": {"r²SCAN+rVV10": 0.03, "r²SCAN": 0.01, "rev-vdW-DF2": 0.07, "PBE0-D3(BJ)": -0.08}, "r²SCAN+rVV10": {"zero-point_energies_to_add_eV": {"before the top": 0.08, "top": 0.06, "products": 0.16}, "each_step's_start,_saddle_and_end_over_the_path's_start,_at_the_search's_settings,_eV": [[0.0, 0.03, -0.24], [-0.24, -0.17, -0.76], [-0.89, -0.49, -0.96]], "bare_film": {"M's_neighbours_Å": "O 1.61, O 1.63, O 1.65, O 1.66", "X's_neighbours_Å": "Si 1.65, Si 1.66", "angles_at_X_from_M_degrees": [118], "distances_Å": {"M–X": 1.66}, "Bader_charges": {"M": 3.21, "X": -1.65}, "gap_at_Γ_eV": {"r²SCAN+rVV10": 4.9, "PBE0-D3(BJ)": 6.96}}, "before the top": {"distances_Å": {"M–X": 1.65, "M–Y": 3.19, "Y–H": 1.44, "X–H": 2.12}, "Bader_charges": {"M": 3.22, "X": -1.65, "Y": -0.13, "H": 0.16}, "Y's_neighbours_Å": "H 1.44, La 2.94, La 2.98", "other_bonds_changed": {"made": {"La–Br(Y)": 2, "La–O": 3}, "parted": {"La–O": 3}}, "gap_at_Γ_eV": {"r²SCAN+rVV10": 4.77, "PBE0-D3(BJ)": 6.81}}, "top": {"distances_Å": {"M–X": 1.66, "M–Y": 3.11, "Y–H": 1.49, "X–H": 1.61}, "Bader_charges": {"M": 3.22, "X": -1.61, "Y": -0.27, "H": 0.28}, "other_bonds_changed": {"made": {"La–Br(Y)": 2, "La–O": 5}, "parted": {"La–O": 4}}, "gap_at_Γ_eV": {"r²SCAN+rVV10": 4.67, "PBE0-D3(BJ)": 6.72}}, "products": {"distances_Å": {"M–X": 3.3, "M–Y": 2.26, "Y–H": 2.95, "X–H": 0.98}, "Bader_charges": {"M": 3.09, "X": -1.49, "Y": -0.71, "H": 0.67}, "Y's_neighbours_Å": "Si 2.26, La 3.27, La 3.29", "other_bonds_changed": {"made": {"La–O": 2, "La–O(X)": 2, "La–Br(Y)": 2}, "parted": {"La–O": 2}}, "gap_at_Γ_eV": {"r²SCAN+rVV10": 4.71, "PBE0-D3(BJ)": 6.77}}, "atoms_about_M_at_the_top_Å": "Si(M) 0.00 0.00 0.00; O 1.17 -1.03 -0.36; O -1.38 -0.74 -0.36; O -0.01 1.41 -0.84; O(X) 0.15 0.49 1.58; H(H) 1.67 0.96 1.35; Si -0.79 -0.28 2.73; O -0.57 -1.86 2.33; Br(Y) 2.70 1.49 0.42; O -2.33 0.07 2.48; O -1.14 3.08 0.97; La 3.27 -0.77 -1.43; O 0.00 -0.09 4.12; O 4.28 0.02 2.43; O 3.26 2.53 3.07; La 3.00 4.22 1.44; O 4.28 3.22 -1.03", "rates": {"25 °C": {"free_energy_of_reaction_eV": 1.56}, "400 °C": {"free_energy_of_reaction_eV": 2.17}, "900 °C": {"free_energy_of_reaction_eV": 2.96}}}, "doubts": ["Some of these results are doubtful; see the notes after them."], "notes_on_the_results": {"doubts": ["The path's stretches weren't all joined by saddles' own descents, so it may have a further hump."]}}, {"cell": 1, "atoms_M_and_X": [93, 53], "chosen_for": "a low top", "outcome": "By DFT, the molecule splits at another bond first, so only these products are given, as DFT relaxed them from the potential's. M and X stay bonded in the products.", "over_the_free_gas_and_the_bare_film_eV": {"products": {"r²SCAN+rVV10": 0.21, "r²SCAN": 0.65, "rev-vdW-DF2": 0.4, "PBE0-D3(BJ)": 0.08}}, "r²SCAN+rVV10": {"zero-point_energies_to_add_eV": {"products": 0.16}, "bare_film": {"M's_neighbours_Å": "O 1.61, O 1.63, O 1.65, O 1.66", "X's_neighbours_Å": "Si 1.61, La 2.42, La 2.61", "angles_at_X_from_M_degrees": [97, 113], "distances_Å": {"M–X": 1.61}, "Bader_charges": {"M": 3.21, "X": -1.54}, "gap_at_Γ_eV": {"r²SCAN+rVV10": 4.9, "PBE0-D3(BJ)": 6.96}}, "products": {"distances_Å": {"M–X": 1.7, "M–Y": 2.77, "Y–H": 2.97, "X–H": 0.98}, "Bader_charges": {"M": 3.2, "X": -1.48, "Y": -0.71, "H": 0.67}, "Y's_neighbours_Å": "La 3.22, La 3.25, La 3.54, La 3.60", "other_bonds_changed": {"made": {"La–Br(Y)": 2, "La–O": 3}, "parted": {"La–O": 3}}, "gap_at_Γ_eV": {"r²SCAN+rVV10": 4.35, "PBE0-D3(BJ)": 6.34}}, "atoms_about_M_in_the_products_Å": "Si(M) 0.00 0.00 0.00; O -1.11 -0.67 -0.96; O -0.77 0.34 1.40; O 0.39 1.32 -0.92; O(X) 1.13 -1.28 -0.10; H(H) 1.28 -1.80 0.71; Br(Y) 2.29 0.94 1.24; Si -0.64 -0.40 2.88; O -0.22 -1.90 2.33; La -0.07 -2.89 -1.80; O 1.60 -1.07 -2.95; La 3.35 -0.33 -1.55; O 1.89 -3.99 -0.83; O 2.19 -3.38 2.30; O 4.66 2.39 2.07", "rates": {"25 °C": {"free_energy_of_reaction_eV": 0.82}, "400 °C": {"free_energy_of_reaction_eV": 1.42}, "900 °C": {"free_energy_of_reaction_eV": 2.18}}}}, {"cell": 1, "atoms_M_and_X": [105, 27], "chosen_for": "a low top", "outcome": "The path has 2 saddles. The lowest minimum before its top is no longer the intact molecule. With the rest of the film held, the reacting atoms have no unstable vibration at the top, so their softest stands in for it, and any rate is rougher. The products' lowest form is 0.39 eV under the path's own end.", "over_the_free_gas_and_the_bare_film_eV": {"before the top": {"r²SCAN+rVV10": 0.77, "r²SCAN": 1.22, "rev-vdW-DF2": 0.91, "PBE0-D3(BJ)": 0.74}, "top": {"r²SCAN+rVV10": 1.22, "r²SCAN": 1.67, "rev-vdW-DF2": 1.26, "PBE0-D3(BJ)": 1.15}, "products": {"r²SCAN+rVV10": 0.32, "r²SCAN": 0.76, "rev-vdW-DF2": 0.37, "PBE0-D3(BJ)": 0.22}}, "barrier_eV": {"r²SCAN+rVV10": 0.45, "r²SCAN": 0.45, "rev-vdW-DF2": 0.35, "PBE0-D3(BJ)": 0.41}, "r²SCAN+rVV10": {"zero-point_energies_to_add_eV": {"before the top": 0.12, "top": 0.14, "products": 0.15}, "each_step's_start,_saddle_and_end_over_the_path's_start,_at_the_search's_settings,_eV": [[0.0, 0.04, -0.33], [-0.33, 0.12, -0.39]], "bare_film": {"M's_neighbours_Å": "O 1.59, O 1.62, O 1.65, O 1.66", "X's_neighbours_Å": "Si 1.65, Si 1.66", "angles_at_X_from_M_degrees": [123], "distances_Å": {"M–X": 1.66}, "Bader_charges": {"M": 3.22, "X": -1.66}, "gap_at_Γ_eV": {"r²SCAN+rVV10": 4.9, "PBE0-D3(BJ)": 6.96}}, "before the top": {"distances_Å": {"M–X": 1.74, "M–Y": 3.31, "Y–H": 1.81, "X–H": 1.05}, "Bader_charges": {"M": 3.2, "X": -1.56, "Y": -0.63, "H": 0.57}, "Y's_neighbours_Å": "H 1.81, La 3.22, La 3.34", "other_bonds_changed": {"made": {"La–Br(Y)": 2}}, "gap_at_Γ_eV": {"r²SCAN+rVV10": 4.63, "PBE0-D3(BJ)": 6.63}}, "top": {"distances_Å": {"M–X": 1.99, "M–Y": 2.61, "Y–H": 2.17, "X–H": 0.98}, "Bader_charges": {"M": 3.1, "X": -1.49, "Y": -0.65, "H": 0.6}, "other_bonds_changed": {"made": {"La–O": 1, "La–Br(Y)": 1}, "parted": {"La–O": 1}}, "gap_at_Γ_eV": {"r²SCAN+rVV10": 4.62, "PBE0-D3(BJ)": 6.64}}, "products": {"distances_Å": {"M–X": 2.98, "M–Y": 2.3, "Y–H": 3.93, "X–H": 1.01}, "Bader_charges": {"M": 3.1, "X": -1.49, "Y": -0.7, "H": 0.64}, "Y's_neighbours_Å": "Si 2.30, La 3.11, La 3.72", "other_bonds_changed": {"made": {"La–O": 2, "La–Br(Y)": 1}, "parted": {"La–O": 1}}, "gap_at_Γ_eV": {"r²SCAN+rVV10": 4.66, "PBE0-D3(BJ)": 6.74}}, "atoms_about_M_at_the_top_Å": "Si(M) 0.00 0.00 0.00; O -1.15 0.73 -0.85; O 1.19 1.07 0.24; O -0.79 -0.49 1.34; O(X) 1.27 -1.46 0.44; H(H) 1.77 -1.49 -0.39; Br(Y) 0.68 -1.16 -2.24; Si -0.56 0.15 2.84; Si 0.65 -3.02 0.85; O -0.73 -3.40 0.09; O 0.51 -2.76 2.46; O 4.36 -0.05 -0.78; O 1.77 -4.07 0.41; La 3.45 -3.75 -1.31", "rates": {"25 °C": {"log10_prefactor_per_s": 12.2, "log10_rate_once_there_per_s": 4.6, "log10_rate_at_1_bar_per_s": -18.2, "its_range_over_the_methods": [-25.9, -17.0], "free_energy_of_reaction_eV": 0.93}, "400 °C": {"log10_prefactor_per_s": 12.7, "log10_rate_once_there_per_s": 9.3, "log10_rate_at_1_bar_per_s": -5.5, "its_range_over_the_methods": [-8.9, -4.9], "free_energy_of_reaction_eV": 1.54}, "900 °C": {"log10_prefactor_per_s": 12.8, "log10_rate_once_there_per_s": 10.9, "log10_rate_at_1_bar_per_s": -1.0, "its_range_over_the_methods": [-3.0, -0.7], "free_energy_of_reaction_eV": 2.33}}}}, {"cell": 2, "atoms_M_and_X": [109, 45], "chosen_for": "a low top", "outcome": "By DFT, the molecule splits at another bond first, so only these products are given, as DFT relaxed them from the potential's.", "over_the_free_gas_and_the_bare_film_eV": {"products": {"r²SCAN+rVV10": 0.72, "r²SCAN": 1.15, "rev-vdW-DF2": 0.84, "PBE0-D3(BJ)": 0.61}}, "r²SCAN+rVV10": {"zero-point_energies_to_add_eV": {"products": 0.15}, "bare_film": {"M's_neighbours_Å": "O 1.58, O 1.60, O 1.66, O 1.68", "X's_neighbours_Å": "Si 1.66, Si 1.68, La 2.62", "angles_at_X_from_M_degrees": [115, 122], "distances_Å": {"M–X": 1.68}, "Bader_charges": {"M": 3.21, "X": -1.65}, "gap_at_Γ_eV": {"r²SCAN+rVV10": 4.51, "PBE0-D3(BJ)": 6.59}}, "products": {"distances_Å": {"M–X": 3.31, "M–Y": 2.27, "Y–H": 2.85, "X–H": 1.01}, "Bader_charges": {"M": 3.1, "X": -1.5, "Y": -0.71, "H": 0.66}, "Y's_neighbours_Å": "Si 2.27, La 3.24, La 3.37, La 3.38, La 3.51", "other_bonds_changed": {"made": {"La–Br(Y)": 4, "La–O": 1}}, "gap_at_Γ_eV": {"r²SCAN+rVV10": 4.38, "PBE0-D3(BJ)": 6.41}}, "atoms_about_M_in_the_products_Å": "Si(M) 0.00 0.00 0.00; O 1.54 0.16 -0.31; O -0.57 -1.48 -0.02; O -0.69 0.71 1.32; Br(Y) -0.92 0.99 -1.82; O(X) -0.71 3.23 0.03; O 1.74 2.53 1.25; O -0.55 -1.62 -3.18; Si 0.89 3.59 0.26; H(H) -1.12 3.64 -0.80; O 1.61 3.39 -1.15; O -0.90 2.82 2.91; O -3.48 2.40 -0.76; La -2.74 3.16 1.38; O -1.40 2.46 -4.13; La 0.31 3.81 -3.23; O 0.84 4.99 1.05; O -1.85 4.38 -2.10; O -2.58 5.38 0.18; Si -2.90 5.45 -1.42", "rates": {"25 °C": {"free_energy_of_reaction_eV": 1.33}, "400 °C": {"free_energy_of_reaction_eV": 1.95}, "900 °C": {"free_energy_of_reaction_eV": 2.75}}}}, {"cell": 3, "atoms_M_and_X": [92, 42], "chosen_for": "being typical", "outcome": "By the potential, the molecule splits at another bond first, so only these products are given, as DFT relaxed them from the potential's.", "over_the_free_gas_and_the_bare_film_eV": {"products": {"r²SCAN+rVV10": 0.86, "r²SCAN": 1.27, "rev-vdW-DF2": 0.92, "PBE0-D3(BJ)": 0.7}}, "r²SCAN+rVV10": {"zero-point_energies_to_add_eV": {"products": 0.13}, "bare_film": {"M's_neighbours_Å": "O 1.61, O 1.63, O 1.63, O 1.65", "X's_neighbours_Å": "Si 1.63, La 2.42, La 2.46", "angles_at_X_from_M_degrees": [103, 134], "distances_Å": {"M–X": 1.63}, "Bader_charges": {"M": 3.21, "X": -1.54}, "gap_at_Γ_eV": {"r²SCAN+rVV10": 4.59, "PBE0-D3(BJ)": 6.68}}, "products": {"distances_Å": {"M–X": 4.33, "M–Y": 2.31, "Y–H": 2.23, "X–H": 0.97}, "Bader_charges": {"M": 3.12, "X": -1.3, "Y": -0.73, "H": 0.59}, "Y's_neighbours_Å": "Si 2.31, La 2.96, La 3.60", "other_bonds_changed": {"made": {"La–Br(Y)": 1, "La–O": 5}, "parted": {"La–O": 4}}, "gap_at_Γ_eV": {"r²SCAN+rVV10": 4.78, "PBE0-D3(BJ)": 6.88}}, "atoms_about_M_in_the_products_Å": "Si(M) 0.00 0.00 0.00; O -1.48 0.29 0.48; O 0.39 -0.28 -1.51; O 1.12 0.82 0.86; Br(Y) 0.37 -2.10 0.87; H(H) 2.55 -2.56 0.91; O 3.48 -0.39 1.50; O(X) 3.13 -2.98 0.25; La 4.08 -1.63 -1.34; La -1.39 -3.88 2.44; Si 4.86 -1.24 1.83; O 4.45 -2.54 2.80; O 2.62 -4.55 2.58; O 5.65 -1.68 0.49; La 2.69 -5.29 0.40; O 5.00 -4.47 -1.17", "rates": {"25 °C": {"free_energy_of_reaction_eV": 1.44}, "400 °C": {"free_energy_of_reaction_eV": 2.01}, "900 °C": {"free_energy_of_reaction_eV": 2.72}}}}, {"cell": 3, "atoms_M_and_X": [107, 76], "chosen_for": "low products", "outcome": "By the potential, the molecule splits at another bond first, so only these products are given, as DFT relaxed them from the potential's.", "over_the_free_gas_and_the_bare_film_eV": {"products": {"r²SCAN+rVV10": -0.57, "r²SCAN": -0.15, "rev-vdW-DF2": -0.48, "PBE0-D3(BJ)": -0.61}}, "r²SCAN+rVV10": {"zero-point_energies_to_add_eV": {"products": 0.13}, "bare_film": {"M's_neighbours_Å": "O 1.62, O 1.63, O 1.65, O 1.70", "X's_neighbours_Å": "Si 1.62, Si 1.70", "angles_at_X_from_M_degrees": [140], "distances_Å": {"M–X": 1.7}, "Bader_charges": {"M": 3.2, "X": -1.65}, "gap_at_Γ_eV": {"r²SCAN+rVV10": 4.59, "PBE0-D3(BJ)": 6.68}}, "products": {"distances_Å": {"M–X": 3.63, "M–Y": 2.45, "Y–H": 3.12, "X–H": 1.0}, "Bader_charges": {"M": 3.07, "X": -1.53, "Y": -0.71, "H": 0.68}, "Y's_neighbours_Å": "Si 2.45, La 3.03, La 3.42, La 3.49", "other_bonds_changed": {"made": {"La–O": 4, "La–Br(Y)": 3}, "parted": {"La–O": 4}}, "gap_at_Γ_eV": {"r²SCAN+rVV10": 4.87, "PBE0-D3(BJ)": 6.87}}, "atoms_about_M_in_the_products_Å": "Si(M) 0.00 0.00 0.00; O 0.36 -1.54 -0.19; O -0.28 1.14 -1.09; O -1.19 0.07 1.11; Br(Y) 2.16 0.75 0.88; H(H) 0.70 3.49 0.59; O(X) 0.15 3.35 1.41; O 1.84 3.68 -0.69; O -1.86 3.19 2.97; Si -0.95 4.27 2.14; O -1.93 5.10 1.12; Si 2.36 5.15 -0.34; O 3.08 5.22 1.13; O -0.34 5.31 3.19; O 1.09 6.15 -0.43", "rates": {"25 °C": {"free_energy_of_reaction_eV": 0.01}, "400 °C": {"free_energy_of_reaction_eV": 0.59}, "900 °C": {"free_energy_of_reaction_eV": 1.32}}}}], "run_times": ["r²SCAN+rVV10 relaxation of the film alone, in VASP, 3 runs (110 atoms): 386 to 2,572 s each on 16 vCPUs (AMD EPYC, Intel Xeon).", "a search for the reaction's paths with the learned potential PET-MAD and D3(BJ), 3 runs (112 atoms): 6,776 to 12,461 s each on 8 vCPUs (AMD EPYC).", "r²SCAN+rVV10 search for the saddle and its two sides, in VASP, with the learned potential PET-MAD choosing the steps, 4 runs (112 atoms): 1,148 to 20,794 s each on 16 vCPUs (AMD EPYC).", "r²SCAN+rVV10 relaxation of the products, in VASP, with the learned potential PET-MAD choosing the steps, 6 runs (112 atoms): 522 to 1,791 s each on 16 vCPUs (AMD EPYC, Intel Xeon).", "single points in r²SCAN+rVV10, then rev-vdW-DF2, then r²SCAN, then PBE0-D3(BJ), in VASP, 14 runs (2 to 112 atoms): 338 to 8,722 s each on 16 vCPUs (AMD EPYC, Intel Xeon).", "r²SCAN+rVV10 vibrations of the reacting atoms, by finite differences, in VASP, 16 runs (110 to 112 atoms): 1,519 to 8,443 s each on 16 vCPUs (AMD EPYC, Intel Xeon).", "r²SCAN+rVV10 single points with no spin, opposed spins and as a triplet, in VASP, 8 runs (112 atoms): 1,723 to 2,916 s each on 16 vCPUs (AMD EPYC, Intel Xeon).", "r²SCAN+rVV10 relaxation of the film once the gas is taken out, in VASP, with the learned potential PET-MAD choosing the steps, 6 runs (110 atoms): 995 to 17,008 s each on 16 vCPUs (AMD EPYC).", "r²SCAN+rVV10 relaxation and vibrations of the free gas, in VASP (2 atoms): 370 s on 16 vCPUs (AMD EPYC)."]}